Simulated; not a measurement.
{"formula": "Sr2Pt6GaB", "space_group": "R-3m", "property": "Bader charges", "method": {"name": "r²SCAN, with Bader's analysis of the density", "program": "our DFT code", "known_error": "In our tests on over 100 crystals, our DFT code's and VASP's mean charges of an element differed by 0.01 e in the median, and by about 0.3 e at most, in perchlorates, where our DFT code's match a calculation with all the electrons."}, "notes": ["A Bader charge is not an oxidation state: in a salt it's usually smaller, and in an alloy it also counts how the atoms share the space.", "Our own script averages the atoms' charges, and gives any maximum of the density on a bond between two like atoms of a non-metal or metalloid to those atoms.", "Electrons between the atoms, as in an electride, count as an atom's unless the density has a maximum there.", "The values leave out spin–orbit coupling."], "values": {"mean_charges_e": {"Sr": 1.43, "Pt": -0.63, "Ga": 0.58, "B": 0.32}, "mean_basin_volumes_Å3": {"Sr": 17.2, "Pt": 21.9, "Ga": 13.3, "B": 5.5}}, "structure": {"cell": {"a": 5.79, "c": 19.096}, "sites": [["Sr", "6c", 0, 0, 0.2873], ["Pt", "18h", 0.1568, 0.8432, 0.1063], ["Ga", "3a", 0, 0, 0], ["B", "3b", 0, 0, 0.5]], "relaxed_in": "r²SCAN", "starting_structure": "a calculated one from the Alexandria database"}, "ground_state": {"method": "r²SCAN", "program": "our DFT code", "energy_above_hull_meV_per_atom": 41, "magnetic_order": "none"}, "run_times": {"this_property": ["Our DFT code, r²SCAN single point with Bader charges (10 atoms, 675 k-points): 48 s on 4 vCPUs (AMD EPYC)."]}}